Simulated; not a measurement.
{"formula": "LaAg2SnSe4", "space_group": "P2/m", "property": "Bader charges", "method": {"name": "r²SCAN+rVV10, with Bader's analysis of the density", "program": "our DFT code", "known_error": "In our tests on over 100 crystals, our DFT code's and VASP's mean charges of an element differed by 0.01 e in the median, and by about 0.3 e at most, in perchlorates, where our DFT code's match a calculation with all the electrons."}, "notes": ["Sites are numbered by element in the order of the structure's list, and are given only where an element's atoms differ by 0.05 e or more.", "A Bader charge is not an oxidation state: in a salt it's usually smaller, and in an alloy it also counts how the atoms share the space.", "Our own script averages the atoms' charges, and gives any maximum of the density on a bond between two like atoms of a non-metal or metalloid to those atoms.", "Electrons between the atoms, as in an electride, count as an atom's unless the density has a maximum there.", "The values leave out spin–orbit coupling."], "structure": {"cell": {"a": 6.816, "b": 4.203, "c": 7.297, "beta": 111.37}, "sites": [["Ag", "1a", 0, 0, 0], ["Ag", "1f", 0, 0.5, 0.5], ["La", "1e", 0.5, 0.5, 0], ["Sn", "1g", 0.5, 0, 0.5], ["Se", "2m", 0.2418, 0, 0.7337], ["Se", "2n", 0.2381, 0.5, 0.2537]], "relaxed_in": "r²SCAN+rVV10", "starting_structure": "a calculated one from the Alexandria database"}, "values": {"mean_charges_e": {"Ag": 0.38, "La": 1.81, "Sn": 1.06, "Se": -0.91}, "charges_of_unlike_sites_e": {"Ag1": 0.36, "Ag2": 0.41, "Se1": -0.97, "Se2": -0.85}, "mean_basin_volumes_Å3": {"Ag": 19.7, "La": 21.4, "Sn": 20.9, "Se": 28.2}}, "ground_state": {"method": "r²SCAN+rVV10", "program": "our DFT code", "energy_above_hull_meV_per_atom": 87, "magnetic_order": "none"}, "run_times": {"this_property": ["Our DFT code, r²SCAN+rVV10 single point with Bader charges (8 atoms, 480 k-points): 13 s on 16 vCPUs (AMD EPYC)."]}}